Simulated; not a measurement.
{"formula": "FeNi2ZnN", "space_group": "P4/mmm", "property": "magnetic moments under pressure", "method": {"name": "r²SCAN, from cells of slightly less and more volume with the shape and atoms relaxed, at 0 K", "program": "dft", "known_error": "In our tests of r²SCAN on three strongly magnetic metals, the net moment's fall with pressure was within 12% of the measured one in two of them, but three times too small in YFe₂, and in 29 crystals whose d ln m/d ln V was 1 or more, another meta-GGA found no magnetic order in half, and typically differed by a factor of two in the rest."}, "notes": ["The remaining notes are on the crystal's structure and ground state.", "r²SCAN can give a metal moments that are too large, or that the real one lacks, and can choose the wrong order."], "structure": {"cell": {"a": 3.76, "c": 3.751}, "sites": [["Fe", "1a", 0, 0, 0], ["Ni", "2e", 0, 0.5, 0.5], ["Zn", "1c", 0.5, 0.5, 0], ["N", "1b", 0, 0, 0.5]], "relaxed_in": "r²SCAN", "starting_structure": "a calculated one from the Alexandria database"}, "values": {"log_moment_slope_with_log_volume": 0.96, "hydrostatic_bulk_modulus_GPa": 195}, "ground_state": {"method": "r²SCAN", "program": "dft", "energy_above_hull_meV_per_atom": 21, "magnetic_order": "antiferromagnetic"}, "notes_on_the_results": {"notes": ["With 2% less and more volume (steps of 0.02 in ln V), and the shape and atoms relaxed, in the same magnetic order, the pressure changes by +4.08 and −3.71 GPa, which is a bulk modulus of 195 GPa. Each 1% of volume changes a by 0.33% and c by 0.33%.", "The integral of the spin density's size, which is 0.56 μB per atom, changes by −1.94% when squeezed and by +1.90% when stretched, so d ln m/d ln V is 0.96."]}, "run_times": {"this_property": ["r²SCAN relaxation in a fixed cell, 5 runs (10 atoms, 800 k-points, spin-polarised, 1 step): 14 to 18 s each on 16 vCPUs, summing to 78 s."]}}